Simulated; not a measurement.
{"material": "amorphous SiO₂/largely crystalline HfO₂ with an oxide layer of 75% La and 25% Sm", "family": "dipole layers between amorphous silica and largely crystalline hafnia", "design": {"dopant": "La", "codopant": "Sm", "share": 25}, "added_cations_1e14_per_cm2": {"La": 5.44, "Sm": 1.81}, "method": "Learned potentials made this structure. NEP89 quenched the two films, and PET-MAD relaxed them, and then, with every mass set to 25 u, melted the middle of the stack at 5000 K, held it at 3200 K for 4.5 ps, cooled it to 1400 K in 9 ps and then to 100 K, and relaxed it. r²SCAN in our DFT code at 500 eV (PAW, Γ point, dipole correction) then relaxed it for up to 12 steps, towards 0.12 eV/Å. Atoms tagged 0 stayed where the potentials put them, and those tagged 2 moved as one body. The undoped stacks' and crystalline oxides' values were calculated beforehand in our DFT code, with the same PAW files. A threshold shift is the vacuum step of a blank, which is the same stack with a layer of HfO₂, less this stack's. The learned potential is poor for open 4f shells, so it melted Y in place of Sm, and only the DFT relaxation tells the two apart. There Sm is trivalent, with its 4f electrons held in the core, so their levels are left out of the gap.", "check_against_measurements": "This method missed its check: for six elements, differences between mean shifts were 0.32 V off, where 0.25 was allowed and predicting no change gives 0.44. That supports a large change's direction, and not its size. The other quantities are unchecked. No measured shift was compared for Sm.", "limits": "There is no silicon channel, gate metal or fixed charge, and the layer was put at the interface by hand. The potentials have no explicit long-range electrostatics. PET-MAD's energies favour large dipoles more than r²SCAN's do, so it probably exaggerates differences between layers. The slab's free faces can set its gap. The melt's height is fixed by an assumed volume for each oxide, which the added thickness mostly repeats.", "note": "This is one small glass. Its step scatters from glass to glass by 0.6 to 1.2 V, depending on the layer, so only the mean of many is a prediction. A state's shares are as our DFT code divides it among the atoms, and another division would give other shares.", "caution": "Some of these results are doubtful; see the notes after them.", "zero_of_the_shifts": "The blank only adds HfO₂ to HfO₂, which should shift nothing, yet its vacuum step lies 0.26 ± 0.05 V from that of the stack with no layer, for an unknown cause. So the zero of these shifts is unsure by about that much, and those from the blank were mostly more negative than the measured ones.", "threshold_shift_of_all_cells_V": {"mean": -0.629, "standard_error": 0.072, "cells": 127, "mean_from_the_stack_with_no_layer": -0.373}, "r2SCAN": {"vacuum_step_hafnia_less_silica_eV": -1.45, "slab_gap_eV": 4.258, "highest_filled_state_shares": {"O": 0.95, "Si": 0.04, "Hf": 0.0, "La": 0.0, "Sm": 0.0}, "lowest_empty_state_shares": {"O": 0.58, "Si": 0.02, "Hf": 0.06, "La": 0.23, "Sm": 0.1}, "threshold_shift_V": 0.565, "largest_force_left_eV_per_angstrom": 0.108, "dopants": {"La": {"effective_coordination_number": 4.66, "oxygen_bond_angstrom": 2.37, "share_of_its_oxygens_on_Si": 0.33, "share_of_its_oxygens_on_Hf": 0.63}, "Sm": {"effective_coordination_number": 4.53, "oxygen_bond_angstrom": 2.276, "share_of_its_oxygens_on_Si": 0.4, "share_of_its_oxygens_on_Hf": 0.4}}, "Si_O_Si_bridges": 45, "oxygens_on_one_Si": 7, "O_O_bonds": 0}, "structure_from_the_learned_potentials": {"cell_angstrom": [10.5, 10.5, 30.0], "elements": "O Si O O O O Si O O O Si O O Si O O Si Si Si O O Si O O O Si Si O Si O O O Si O O Si Si O O Si O Si O Si O O O O Si Si O O Si O O Si O O Si O O O O O O O Si O O O Si O O O Hf O O O O O Hf O O Hf O O Hf O O O Hf O O O Hf O O O Hf O Hf O O O O O O O O O O O Hf O O Hf Hf Hf O O Hf O O Hf Hf Hf Hf Hf Hf Hf O O O Hf Hf Hf O O O O O O Hf O O La O O La Sm O La O O La Sm O O O La O O La O", "tags": "01001000101100110111010010110011010010011000100000010010000101110110111111221222111211221221211221211122211212222211212222212122211111112111121211111111111111111111", "positions_angstrom": [[7.891, 5.193, 6.593], [9.461, 1.675, 10.536], [6.822, 0.282, 8.323], [1.609, 0.13, 8.274], [1.428, 1.943, 10.583], [0.536, 1.276, 6.152], [8.693, 3.921, 7.258], [8.406, 7.182, 8.295], [2.512, 8.167, 12.707], [0.491, 7.145, 8.187], [8.875, 4.631, 10.35], [7.884, 1.78, 10.127], [2.058, 3.404, 5.644], [9.74, 7.282, 9.233], [9.813, 5.991, 10.345], [6.692, 8.742, 10.358], [4.563, 2.6, 8.532], [1.122, 7.515, 13.285], [3.071, 9.029, 11.36], [7.43, 4.885, 10.925], [5.439, 8.671, 8.027], [10.465, 9.37, 11.28], [3.94, 5.146, 5.505], [1.858, 6.798, 5.914], [5.342, 4.528, 12.307], [4.308, 0.776, 6.203], [6.031, 5.597, 11.323], [9.609, 8.617, 10.114], [6.03, 9.64, 9.177], [7.02, 7.79, 6.121], [4.799, 3.315, 14.645], [3.188, 0.184, 11.649], [7.302, 1.797, 8.589], [4.688, 8.867, 12.254], [4.41, 7.724, 5.759], [0.564, 7.515, 6.591], [6.245, 8.509, 11.934], [9.622, 7.086, 5.963], [4.414, 2.258, 5.455], [4.621, 3.278, 13.038], [9.764, 0.377, 11.54], [1.221, 1.483, 9.076], [6.127, 2.892, 8.63], [3.434, 6.524, 6.241], [5.046, 1.879, 12.316], [3.928, 3.719, 7.578], [5.436, 10.142, 5.846], [4.317, 1.161, 7.795], [8.194, 6.815, 6.714], [3.628, 3.622, 5.989], [8.135, 2.38, 7.305], [1.472, 9.281, 10.78], [0.884, 2.815, 6.573], [3.536, 6.479, 7.851], [10.069, 1.352, 9.081], [1.424, 10.497, 6.652], [8.848, 4.271, 8.818], [2.868, 0.084, 5.915], [5.616, 8.594, 6.41], [9.638, 3.323, 11.089], [0.703, 9.109, 6.333], [6.427, 6.898, 12.196], [2.534, 5.721, 10.131], [5.157, 0.167, 10.109], [10.112, 3.799, 6.484], [3.935, 2.436, 10.035], [3.692, 6.603, 9.48], [1.507, 2.741, 8.089], [5.138, 5.97, 10.017], [7.12, 9.291, 13.026], [4.313, 1.156, 11.044], [3.6, 8.138, 10.064], [1.332, 6.091, 18.832], [4.166, 8.614, 17.145], [10.103, 0.642, 23.016], [8.356, 10.026, 22.729], [6.632, 6.551, 20.832], [6.604, 9.704, 24.541], [8.354, 7.303, 22.537], [8.351, 2.053, 22.529], [0.375, 9.303, 16.01], [3.466, 3.194, 20.09], [6.57, 7.618, 16.716], [4.853, 8.557, 24.118], [5.484, 9.037, 19.791], [1.21, 3.512, 15.43], [1.352, 8.559, 24.122], [1.352, 4.78, 22.731], [4.541, 6.193, 18.835], [4.852, 10.027, 22.726], [8.352, 3.304, 24.115], [8.792, 1.074, 18.554], [8.354, 4.778, 22.729], [6.391, 4.974, 16.534], [10.027, 4.91, 19.053], [3.104, 2.011, 24.485], [3.108, 7.263, 24.494], [3.03, 3.595, 12.907], [6.603, 5.892, 23.02], [3.077, 0.772, 20.898], [2.928, 9.859, 18.147], [9.037, 3.699, 20.197], [4.851, 4.779, 22.73], [6.6, 7.264, 24.489], [6.602, 2.012, 24.483], [2.814, 8.558, 19.765], [3.616, 4.51, 17.133], [4.849, 7.304, 22.534], [10.018, 0.494, 15.427], [4.851, 2.053, 22.529], [10.099, 2.01, 24.488], [1.352, 10.028, 22.728], [3.102, 0.642, 23.014], [1.35, 7.306, 22.539], [1.335, 0.787, 18.797], [8.452, 7.417, 20.387], [8.354, 8.556, 24.12], [2.952, 4.832, 19.014], [3.102, 9.705, 24.542], [1.349, 2.055, 22.532], [4.851, 3.304, 24.115], [10.104, 9.703, 24.545], [10.1, 7.261, 24.497], [1.364, 7.373, 20.429], [10.102, 5.894, 23.023], [10.034, 10.102, 19.296], [1.351, 3.306, 24.117], [6.605, 0.641, 23.014], [3.102, 5.894, 23.022], [5.001, 6.396, 16.866], [10.306, 8.65, 20.665], [3.021, 6.084, 20.895], [8.739, 6.457, 18.636], [8.098, 2.027, 20.181], [4.795, 7.411, 20.43], [4.861, 1.658, 20.233], [6.602, 4.452, 24.543], [6.586, 0.826, 20.94], [1.162, 3.528, 19.052], [10.162, 1.025, 20.833], [9.493, 4.294, 17.244], [10.102, 4.451, 24.545], [1.563, 2.011, 20.387], [3.101, 4.452, 24.545], [2.271, 10.229, 16.222], [1.556, 4.198, 11.277], [3.963, 6.643, 15.178], [6.349, 2.65, 19.186], [5.657, 2.779, 16.766], [8.082, 10.201, 14.658], [1.336, 7.965, 14.86], [3.757, 8.86, 14.737], [10.094, 6.118, 20.877], [8.264, 9.068, 19.275], [6.478, 9.677, 17.886], [2.739, 4.72, 14.826], [9.035, 8.511, 15.718], [1.17, 5.916, 13.224], [10.399, 8.46, 12.677], [8.356, 6.23, 16.322], [0.615, 8.984, 17.957], [6.656, 0.675, 15.979], [0.261, 2.326, 16.833], [4.388, 0.792, 18.4]]}, "structure_after_r2SCAN": {"cell_angstrom": [10.5, 10.5, 30.0], "elements": "O Si O O O O Si O O O Si O O Si O O Si Si Si O O Si O O O Si Si O Si O O O Si O O Si Si O O Si O Si O Si O O O O Si Si O O Si O O Si O O Si O O O O O O O Si O O O Si O O O Hf O O O O O Hf O O Hf O O Hf O O O Hf O O O Hf O O O Hf O Hf O O O O O O O O O O O Hf O O Hf Hf Hf O O Hf O O Hf Hf Hf Hf Hf Hf Hf O O O Hf Hf Hf O O O O O O Hf O O La O O La Sm O La O O La Sm O O O La O O La O", "tags": "01001000101100110111010010110011010010011000100000010010000101110110111111221222111211221221211221211122211212222211212222212122211111112111121211111111111111111111", "positions_angstrom": [[7.891, 5.193, 6.593], [9.458, 1.699, 10.527], [6.822, 0.282, 8.323], [1.609, 0.13, 8.274], [1.399, 1.943, 10.585], [0.536, 1.276, 6.152], [8.693, 3.921, 7.258], [8.406, 7.182, 8.295], [2.474, 8.203, 12.641], [0.491, 7.145, 8.187], [8.866, 4.65, 10.34], [7.88, 1.791, 10.123], [2.058, 3.404, 5.644], [9.74, 7.282, 9.233], [9.816, 6.001, 10.34], [6.711, 8.751, 10.34], [4.563, 2.6, 8.532], [1.09, 7.577, 13.239], [3.042, 9.062, 11.307], [7.42, 4.913, 10.894], [5.439, 8.671, 8.027], [10.438, 9.409, 11.241], [3.94, 5.146, 5.505], [1.858, 6.798, 5.914], [5.318, 4.572, 12.229], [4.308, 0.776, 6.203], [6.027, 5.645, 11.272], [9.604, 8.642, 10.075], [6.03, 9.64, 9.177], [7.02, 7.79, 6.121], [4.815, 3.401, 14.551], [3.2, 0.208, 11.669], [7.302, 1.797, 8.589], [4.644, 8.833, 12.148], [4.41, 7.724, 5.759], [0.564, 7.515, 6.591], [6.214, 8.518, 11.896], [9.622, 7.086, 5.963], [4.414, 2.258, 5.455], [4.619, 3.313, 12.955], [9.716, 0.402, 11.547], [1.221, 1.483, 9.076], [6.127, 2.892, 8.63], [3.434, 6.524, 6.241], [5.09, 1.903, 12.276], [3.928, 3.719, 7.578], [5.436, 10.142, 5.846], [4.317, 1.161, 7.795], [8.194, 6.815, 6.714], [3.628, 3.622, 5.989], [8.135, 2.38, 7.305], [1.445, 9.381, 10.75], [0.884, 2.815, 6.573], [3.536, 6.479, 7.851], [10.064, 1.354, 9.076], [1.424, 10.497, 6.652], [8.848, 4.271, 8.818], [2.868, 0.084, 5.915], [5.616, 8.594, 6.41], [9.606, 3.337, 11.093], [0.703, 9.109, 6.333], [6.444, 6.921, 12.166], [2.553, 5.761, 10.154], [5.15, 0.165, 10.102], [10.112, 3.799, 6.484], [3.92, 2.436, 10.025], [3.681, 6.646, 9.465], [1.507, 2.741, 8.089], [5.151, 6.06, 9.977], [7.013, 9.348, 12.996], [4.319, 1.166, 11.032], [3.527, 8.197, 9.978], [1.349, 6.344, 18.681], [4.198, 8.829, 17.017], [10.117, 0.914, 22.874], [8.369, 10.298, 22.587], [6.643, 6.812, 20.691], [6.617, 9.976, 24.398], [8.368, 7.575, 22.395], [8.364, 2.325, 22.387], [0.406, 9.513, 15.883], [3.478, 3.427, 19.937], [6.594, 7.886, 16.622], [4.866, 8.829, 23.976], [5.471, 9.301, 19.644], [1.194, 3.652, 15.288], [1.365, 8.83, 23.979], [1.365, 5.052, 22.589], [4.558, 6.433, 18.712], [4.866, 10.299, 22.584], [8.366, 3.576, 23.973], [8.804, 1.322, 18.415], [8.367, 5.05, 22.587], [6.405, 5.236, 16.393], [10.038, 5.177, 18.904], [3.117, 2.283, 24.343], [3.121, 7.535, 24.352], [3.029, 3.582, 12.805], [6.616, 6.164, 22.878], [3.097, 1.019, 20.763], [2.962, 10.088, 17.994], [8.987, 3.979, 20.007], [4.864, 5.051, 22.588], [6.613, 7.536, 24.346], [6.615, 2.284, 24.341], [2.819, 8.793, 19.606], [3.624, 4.743, 17.019], [4.862, 7.576, 22.392], [10.124, 0.726, 15.293], [4.864, 2.325, 22.387], [10.112, 2.282, 24.346], [1.366, 10.3, 22.586], [3.116, 0.914, 22.872], [1.363, 7.578, 22.397], [1.368, 1.038, 18.661], [8.463, 7.674, 20.252], [8.368, 8.828, 23.978], [2.965, 5.082, 18.89], [3.115, 9.976, 24.399], [1.362, 2.327, 22.389], [4.865, 3.576, 23.973], [10.118, 9.975, 24.402], [10.113, 7.533, 24.355], [1.374, 7.62, 20.284], [10.116, 6.166, 22.881], [10.05, 10.35, 19.171], [1.364, 3.578, 23.975], [6.618, 0.913, 22.871], [3.115, 6.166, 22.88], [5.03, 6.672, 16.756], [10.328, 8.913, 20.539], [3.025, 6.336, 20.755], [8.758, 6.725, 18.51], [8.117, 2.279, 20.048], [4.805, 7.671, 20.288], [4.876, 1.892, 20.094], [6.615, 4.724, 24.401], [6.603, 1.083, 20.804], [1.158, 3.792, 18.964], [10.169, 1.292, 20.692], [9.545, 4.584, 17.08], [10.115, 4.723, 24.403], [1.591, 2.258, 20.245], [3.114, 4.724, 24.403], [2.313, 10.4, 16.062], [1.532, 4.221, 11.239], [4.01, 6.886, 15.07], [6.358, 2.899, 19.066], [5.675, 3.028, 16.687], [8.119, 10.511, 14.455], [1.286, 8.056, 14.8], [3.765, 9.066, 14.605], [10.112, 6.372, 20.736], [8.278, 9.334, 19.175], [6.522, 9.948, 17.746], [2.778, 4.896, 14.72], [9.036, 8.789, 15.611], [1.122, 5.984, 13.153], [10.353, 8.493, 12.624], [8.375, 6.494, 16.192], [0.616, 9.243, 17.826], [6.701, 0.982, 15.873], [0.24, 2.541, 16.736], [4.403, 1.036, 18.248]]}, "notes_on_the_results": {"known_limit": "Where our DFT code holds a lanthanide's 4f shell in the core, it uses pslibrary's PAW files with an added f projector. That projector was set by agreement with VASP, so a repeat in VASP isn't wholly independent. "}, "run_times": ["melt and quench of 2 cells with the learned potential PET-MAD, 64 runs (164 atoms): 2,258 to 6,462 s each on 4 vCPUs (AMD EPYC, Intel Xeon).", "r²SCAN relaxation in our DFT code, 128 runs (164 atoms): 135 to 974 s each on 16 vCPUs (AMD EPYC, Intel Xeon).", "HSE06 single point in our DFT code, 4 runs (164 atoms): 419 to 680 s each on 16 vCPUs (AMD EPYC, Intel Xeon)."]}